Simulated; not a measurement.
{"series": "Core levels after adsorption of O2 on Ru(0001)", "what_changes": "how the surface is ended", "about": "These values are gathered from the members' own records, and the series may have further members that aren't given here. A pair of members is compared in the methods that have both. The methods disagree on it if two put it in opposite orders, each by more than any stated margin, and it's otherwise too close to tell if one is within that margin. Signs are counted likewise. A percentage is null where the mean size is within the margin. Agreement between methods doesn't show that they're right.", "quantities": [{"quantity": "O 1s binding energy from the Fermi level, in eV", "methods_and_checks": ["Plane-wave PAW DFT in VASP 6.6.1, as the difference of total energies with and without a core hole, corrected on a surface for the hole's periodic images. Each functional takes the same structure, which r²SCAN+rVV10 in our DFT code relaxed, mostly from a learned potential's proposal. Each element's binding energies are tied to one measured line, so the functionals' agreement on their size shows little, and it's their changes between members that test them. The runs have a frozen core, and on our test molecules r²SCAN's 2p shifts of Al, Si, P and S were on average 6 to 7% larger than all-electron PySCF's, by up to 0.6 eV, and some metals' were off by as large a share or more. A small shift whose initial- and final-state parts nearly cancel can be off by a larger one. A member with unlike atoms of an element gives the sort that its note names. Unless the quantity names an element, that atom can be of another element from one member to the next, as the one that binds comes first. Outside metals each face has its own zero, its vacuum level, so a change of binding energy between faces includes that of their potentials, and spectra wouldn't show it as it stands. Members can differ in their site and coverage, and their own records have the known errors."], "members": [{"member": "bare Ru(0001)", "note": "1s of O in O2, bonded to O, and to 2 Ru of the surface", "r²SCAN": 531.04, "RPBE": 531.12, "PBEsol": 531.33}, {"member": "Ru(0001), with a full layer of H in fcc hollows", "note": "1s of O in O2, bonded to O, and to 2 Ru of the surface", "r²SCAN": 531.26, "RPBE": 531.4, "PBEsol": 531.63}, {"member": "Ru(0001), with a quarter layer of O in hcp hollows (2×2)", "note": "1s of O in O2, bonded to O, and to 2 Ru of the surface", "r²SCAN": 531.12, "RPBE": 531.24, "PBEsol": 531.45}], "agreement": {"margin": 0.1, "all methods": {"on_each_member's_sign": {"agree": 3, "disagree": 0}, "on_each_pair's_order": {"agree": 2, "disagree": 0, "too_close_to_tell": 1}}, "RPBE against r²SCAN": {"on_each_member's_sign": {"agree": 3, "disagree": 0}, "on_each_pair's_order": {"agree": 2, "disagree": 0, "too_close_to_tell": 1}, "mean_difference": 0.113, "mean_absolute_difference_as_percent_of_the_mean_size": 0.0, "mean_absolute_difference_in_changes_between_members_as_percent_of_their_mean_size": 27.3}, "PBEsol against r²SCAN": {"on_each_member's_sign": {"agree": 3, "disagree": 0}, "on_each_pair's_order": {"agree": 2, "disagree": 0, "too_close_to_tell": 1}, "mean_difference": 0.33, "mean_absolute_difference_as_percent_of_the_mean_size": 0.1, "mean_absolute_difference_in_changes_between_members_as_percent_of_their_mean_size": 36.4}}}, {"quantity": "shift from the substrate's own line, of a surface atom that the species has changed, in eV", "methods_and_checks": ["Plane-wave PAW DFT in VASP 6.6.1, as the difference of total energies with and without a core hole, corrected on a surface for the hole's periodic images. Each functional takes the same structure, which r²SCAN+rVV10 in our DFT code relaxed, mostly from a learned potential's proposal. Each element's binding energies are tied to one measured line, so the functionals' agreement on their size shows little, and it's their changes between members that test them. The runs have a frozen core, and on our test molecules r²SCAN's 2p shifts of Al, Si, P and S were on average 6 to 7% larger than all-electron PySCF's, by up to 0.6 eV, and some metals' were off by as large a share or more. A small shift whose initial- and final-state parts nearly cancel can be off by a larger one. A member with unlike atoms of an element gives the sort that its note names. Unless the quantity names an element, that atom can be of another element from one member to the next, as the one that binds comes first. Outside metals each face has its own zero, its vacuum level, so a change of binding energy between faces includes that of their potentials, and spectra wouldn't show it as it stands. Members can differ in their site and coverage, and their own records have the known errors."], "members": [{"member": "bare Ru(0001)", "note": "3d5/2 of surface Ru bonded to 9 Ru, and to O of the species", "r²SCAN": -0.19, "RPBE": -0.19, "PBEsol": -0.16}, {"member": "Ru(0001), with a full layer of H in fcc hollows", "note": "3d5/2 of surface Ru bonded to 2 H and 9 Ru, and to O of the species", "r²SCAN": -0.02, "RPBE": -0.03, "PBEsol": -0.04}, {"member": "Ru(0001), with a quarter layer of O in hcp hollows (2×2)", "note": "3d5/2 of surface Ru bonded to 9 Ru, and to O of the species", "r²SCAN": -0.2, "RPBE": -0.18, "PBEsol": -0.17}], "agreement": {"margin": 0.1, "all methods": {"on_each_member's_sign": {"agree": 2, "disagree": 0, "too_close_to_tell": 1}, "on_each_pair's_order": {"agree": 2, "disagree": 0, "too_close_to_tell": 1}}, "RPBE against r²SCAN": {"on_each_member's_sign": {"agree": 2, "disagree": 0, "too_close_to_tell": 1}, "on_each_pair's_order": {"agree": 2, "disagree": 0, "too_close_to_tell": 1}, "mean_difference": 0.00333, "mean_absolute_difference_as_percent_of_the_mean_size": 7.3, "mean_absolute_difference_in_changes_between_members_as_percent_of_their_mean_size": 16.7}, "PBEsol against r²SCAN": {"on_each_member's_sign": {"agree": 2, "disagree": 0, "too_close_to_tell": 1}, "on_each_pair's_order": {"agree": 2, "disagree": 0, "too_close_to_tell": 1}, "mean_difference": 0.0133, "mean_absolute_difference_as_percent_of_the_mean_size": 19.5, "mean_absolute_difference_in_changes_between_members_as_percent_of_their_mean_size": 27.8}}}]}